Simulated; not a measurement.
{"formula": "NiMnSbO6", "space_group": "P-31c", "property": "magnetic moments under pressure", "method": {"name": "r²SCAN+U (U = 2.4 eV on Ni and 1.7 eV on Mn), from cells of slightly less and more volume with the shape and atoms relaxed, at 0 K", "program": "dft", "known_error": "In our tests of r²SCAN on three strongly magnetic metals, the net moment's fall with pressure was within 12% of the measured one in two of them, but three times too small in YFe₂, and in 29 crystals whose d ln m/d ln V was 1 or more, another meta-GGA found no magnetic order in half, and typically differed by a factor of two in the rest."}, "notes": ["The values leave out spin–orbit coupling.", "The remaining notes are on the crystal's structure and ground state.", "r²SCAN+U can choose the wrong magnetic order, or give one to a crystal that really has none."], "caution": "The crystal's structure or ground state is in some doubt; see the notes after the results.", "values": {"log_moment_slope_with_log_volume": 0.38, "hydrostatic_bulk_modulus_GPa": 152}, "structure": {"cell": {"a": 5.031, "c": 8.563}, "sites": [["Ni", "2b", 0, 0, 0], ["Mn", "2c", "1/3", "2/3", 0.25], ["Sb", "2d", "2/3", "1/3", 0.25], ["O", "12i", 0.0134, 0.3553, 0.1296]], "relaxed_in": "r²SCAN+U (U = 2.4 eV on Ni and 1.7 eV on Mn)", "starting_structure": "a calculated one from the Alexandria database"}, "ground_state": {"method": "r²SCAN+U", "program": "dft", "energy_above_hull_meV_per_atom": 154, "magnetic_order": "ferrimagnetic"}, "notes_on_the_results": {"notes": ["With 2% less and more volume (steps of 0.02 in ln V), and the shape and atoms relaxed, in the same magnetic order, the pressure changes by +3.19 and −2.88 GPa, which is a bulk modulus of 152 GPa. Each 1% of volume changes a by 0.22% and c by 0.57%.", "The integral of the spin density's size, which is 0.67 μB per atom, changes by −0.76% when squeezed and by +0.76% when stretched, so d ln m/d ln V is 0.38.", "The remaining notes are on the crystal's structure and ground state.", "The Mn ions lie on a symmetry axis and, by a rough count from the net moment, may have their d level partly filled, and no run started from a Jahn–Teller distortion that alternates from ion to ion. So r²SCAN+U could have missed a gap that needs such a distortion, or an order of the orbitals or charges.", "The crystal comes out as a metal with its U, which suits insulators: a U favours moments, and an order of charges or orbitals that would open a gap can be missed."]}, "run_times": {"this_property": ["r²SCAN+U relaxation in a fixed cell, 5 runs (18 atoms, 600 k-points, spin-polarised): from 20 s (2 steps) to 50 s (4 steps) on 16 vCPUs (AMD EPYC), summing to 2.7 min."]}}